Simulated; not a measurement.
{"formula": "YCoRu", "space_group": "Imma", "property": "magnetocrystalline anisotropy and orbital moments", "method": {"name": "r²SCAN with spin–orbit coupling, in the projected form, by second variation, summed by tetrahedra, without the spins' canting", "program": "dft", "known_error": "On 20 ferromagnetic metals in our tests, given their measured structures and orders, it had the measured easy direction for 16 and the anisotropy constant within a factor of two for 10, but another order can reverse its sign. r²SCAN has no unique form for spins that can tilt. On 60 random magnets with small cells, in the DFT code but with smearing, older PAW data and coarser k-meshes, the spin–orbit part in its multicollinear form, which we trust less, differed from the projected form's by a median of 21%, and had the other sign for 6."}, "notes": ["The anisotropy is for 0 K, and includes the dipolar energy. We haven't tested the orbital moments against measurements.", "The remaining notes are on the crystal's structure and ground state.", "r²SCAN puts the magnetic metals Cr, Fe and Co too low in energy beside many of their compounds, so one that has been made can seem unstable, most of all where that element is among its competing phases.", "r²SCAN can give a metal moments that are too large, or that the real one lacks, and can choose the wrong order."], "caution": "Some of these results are doubtful; see the notes after them.", "values": {"anisotropy_constant_MJ_per_m3": 0.12, "anisotropy_energy_meV_per_magnetic_atom": 0.039, "easy_axis": "b", "hard_axis": "c", "direction_is_clear_of_the_k_point_error": false, "orbital_moments_μB": {"spins along b": {"Co": 0.077}, "spins along a": {"Co": 0.079}}}, "structure": {"cell": {"a": 5.237, "b": 5.36, "c": 7.167}, "sites": [["Y", "4e", 0, 0.25, 0.6209], ["Co", "4a", 0, 0, 0], ["Ru", "4c", 0.25, 0.25, 0.25]], "relaxed_in": "r²SCAN", "starting_structure": "a calculated one from the Alexandria database"}, "ground_state": {"method": "r²SCAN", "program": "dft", "energy_above_hull_meV_per_atom": 7, "magnetic_order": "antiferromagnetic"}, "notes_on_the_results": {"notes": ["In the calculated order, spins are opposed in all of the Co–Co pairs at 2.68 Å. The real crystal's pattern can be another.", "Spin–orbit coupling is added to the collinear state by second variation. In r²SCAN the spin moments within atomic spheres are Co ±1.68 μB.", "The easiest direction comes out as b. Spins along a cost 0.0385 meV per magnetic atom more, and along c, the hardest, 0.2340. The barrier between the first two is K = 0.123 MJ/m³, to within about 0.082 from the k-points and how they are summed. K is too near its error, so which direction is easier isn't settled.", "In meV per magnetic atom, the energy along a less that along b is made of +0.0037 from spin–orbit coupling in second variation with smearing, +0.0515 from removing the smearing and −0.0168 from the dipolar fields between the atoms (without a sample's shape). Half the change in each element's spin–orbit energy is Y −0.0358, Co −0.0764, Ru +0.1002. That splits what two elements cause together equally between them, and would add up to the first part if second order were exact. The shares leave out what removing the smearing adds, so they are at best a rough guide to which element causes the anisotropy.", "Orbital moments are means over a site's atoms, projected on orthogonalised (Löwdin) atomic orbitals, in second variation, and positive where parallel to the atom's spin.", "The elements' parts nearly cancel, so second variation may be far off a self-consistent result.", "The dipolar part is summed over the spin density of the run without spin–orbit coupling. It leaves out each atom's field on itself, taking an atom to be all the points that lie nearest to it. With touching spheres as the atoms, it would be −0.015 meV per magnetic atom, in place of −0.017.", "In its projected form, r²SCAN sees the spin density only along the direction that is being tested, so a tilt of the spins away from that direction has no exchange field. Symmetry lets the spins cant when they lie along some of these directions. The projected form leaves out the energy of that canting, which can exceed the whole anisotropy, and reverse its sign.", "The finest k-mesh has 9,261 points. The directions' energies are summed on it by tetrahedra, which have no smearing but converge more slowly with the k-mesh. The density, the spin and orbital moments and the elements' shares have a Gaussian smearing of 0.1 eV. The PAW data and the cutoff, of 561 eV, are the defaults of the DFT code."]}, "run_times": {"this_property": ["r²SCAN single point (6 atoms, 7×7×7 k-mesh, spin-polarised): 25 s on 4 vCPUs (Intel Xeon).", "NumPy and SciPy, dipolar sum over the spin density: 3 s on 4 vCPUs (Intel Xeon).", "r²SCAN single point with force-theorem magnetic anisotropy, continued from the converged state, 2 runs (6 atoms, 7×7×7 k-mesh, spin-polarised): 3.7 min (14×14×14 k-mesh for the non-self-consistent bands) and 11 min (21×21×21 k-mesh for the non-self-consistent bands) on 4 vCPUs (Intel Xeon).", "Together these used 62 vCPU-minutes."]}}